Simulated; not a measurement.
{"material": "amorphous SiO₂/largely crystalline HfO₂ with an oxide layer of 75% Na and 25% Dy", "family": "dipole layers between amorphous silica and largely crystalline hafnia", "design": {"dopant": "Na", "codopant": "Dy", "share": 25}, "added_cations_1e14_per_cm2": {"Dy": 1.81, "Na": 5.44}, "method": "Learned potentials made this structure. NEP89 quenched the two films, and PET-MAD relaxed them, and then, with every mass set to 25 u, melted the middle of the stack at 5000 K, held it at 3200 K for 4.5 ps, cooled it to 1400 K in 9 ps and then to 100 K, and relaxed it. r²SCAN in our DFT code at 500 eV (PAW, Γ point, dipole correction) then relaxed it for up to 12 steps, towards 0.12 eV/Å. Atoms tagged 0 stayed where the potentials put them, and those tagged 2 moved as one body. The undoped stacks' and crystalline oxides' values were calculated beforehand in our DFT code, with the same PAW files. A threshold shift is the vacuum step of a blank, which is the same stack with a layer of HfO₂, less this stack's. The learned potential is poor for open 4f shells, so it melted Y in place of Dy, and only the DFT relaxation tells the two apart. There Dy is trivalent, with its 4f electrons held in the core, so their levels are left out of the gap.", "check_against_measurements": "This method missed its check: for six elements, differences between mean shifts were 0.32 V off, where 0.25 was allowed and predicting no change gives 0.44. That supports a large change's direction, and not its size. The other quantities are unchecked. Measured with Dy alone, in other stacks: about −0.25 V from a 1 nm cap, of which an unknown share reached the interface (Van Elshocht et al., Journal of Vacuum Science and Technology B 27, 209, 2009). No measured shift was compared for Na.", "limits": "There is no silicon channel, gate metal or fixed charge, and the layer was put at the interface by hand. The potentials have no explicit long-range electrostatics. PET-MAD's energies favour large dipoles more than r²SCAN's do, so it probably exaggerates differences between layers. The slab's free faces can set its gap. The melt's height is fixed by an assumed volume for each oxide, which the added thickness mostly repeats.", "note": "This is one small glass. Its step scatters from glass to glass by 0.6 to 1.2 V, depending on the layer, so only the mean of many is a prediction. A state's shares are as our DFT code divides it among the atoms, and another division would give other shares.", "caution": "Some of these results are doubtful; see the notes after them.", "zero_of_the_shifts": "The blank only adds HfO₂ to HfO₂, which should shift nothing, yet its vacuum step lies 0.26 ± 0.05 V from that of the stack with no layer, for an unknown cause. So the zero of these shifts is unsure by about that much, and those from the blank were mostly more negative than the measured ones.", "threshold_shift_of_all_cells_V": {"mean": -1.34, "standard_error": 0.082, "cells": 127, "mean_from_the_stack_with_no_layer": -1.087}, "r2SCAN": {"vacuum_step_hafnia_less_silica_eV": -1.072, "slab_gap_eV": 4.08, "highest_filled_state_shares": {"O": 0.94, "Si": 0.01, "Hf": 0.03, "Na": 0.01, "Dy": 0.01}, "lowest_empty_state_shares": {"O": 0.4, "Si": 0.0, "Hf": 0.6, "Na": 0.0, "Dy": 0.0}, "threshold_shift_V": -0.618, "largest_force_left_eV_per_angstrom": 0.108, "dopants": {"Dy": {"effective_coordination_number": 4.94, "oxygen_bond_angstrom": 2.252, "share_of_its_oxygens_on_Si": 0.55, "share_of_its_oxygens_on_Hf": 0.55}, "Na": {"effective_coordination_number": 4.17, "oxygen_bond_angstrom": 2.372, "share_of_its_oxygens_on_Si": 0.45, "share_of_its_oxygens_on_Hf": 0.73}}, "Si_O_Si_bridges": 43, "oxygens_on_one_Si": 10, "O_O_bonds": 0}, "structure_from_the_learned_potentials": {"cell_angstrom": [10.5, 10.5, 28.0], "elements": "O O O O O O O O O Si O O Si Si O Si Si Si O O O O O O O Si O O O O O Si O O O O O O O O O O Si Si Si O Si O O O Si O O O Si Si O O Si Si Si O Si O Si Si O O Si O Si Si O Hf O O O O O O O Hf Hf O O O Hf Hf O Hf O O O Hf Hf O Hf O O O Hf O O O O O O Hf O O O O Hf O O Hf O Hf Hf O O O O Hf O Hf O O O O O Hf O Hf Hf O Hf Hf O Hf O Hf O O O Na O Dy Na O O Na Na Dy O Na O Na", "tags": "10010001001010111010110111011000110111100011001000000010111011111011000022212112122111212112221111111212121121222111112212211211122222122122212211111111111111", "positions_angstrom": [[2.0, 1.636, 10.368], [7.977, 2.748, 6.768], [0.426, 9.484, 7.35], [2.393, 9.634, 11.293], [2.584, 2.646, 5.64], [4.185, 0.449, 6.101], [9.515, 9.741, 5.163], [1.71, 5.484, 9.843], [2.039, 4.202, 7.667], [7.746, 1.691, 7.963], [8.738, 8.657, 11.728], [6.371, 1.012, 7.506], [3.129, 1.696, 9.172], [0.568, 9.525, 5.724], [7.005, 4.33, 13.019], [5.058, 4.473, 9.4], [1.466, 6.219, 11.258], [9.56, 9.828, 8.138], [6.582, 10.162, 10.072], [1.297, 8.131, 5.226], [8.548, 6.43, 9.939], [4.142, 0.509, 9.572], [8.597, 4.931, 5.526], [9.658, 9.057, 9.524], [7.459, 2.117, 9.533], [0.089, 5.386, 13.765], [0.085, 3.268, 6.138], [6.36, 8.683, 14.446], [5.272, 4.793, 10.985], [8.351, 9.051, 7.382], [9.152, 0.88, 7.968], [5.559, 10.349, 6.759], [4.394, 3.871, 13.35], [0.296, 7.267, 10.967], [2.138, 6.81, 7.402], [8.943, 10.033, 13.831], [0.239, 0.279, 12.014], [5.854, 1.618, 11.73], [1.138, 5.2, 12.472], [9.245, 4.48, 8.11], [2.243, 1.184, 7.793], [7.773, 6.522, 7.477], [9.362, 7.788, 10.501], [3.474, 8.491, 11.576], [9.147, 3.828, 6.602], [1.614, 5.299, 5.344], [5.502, 4.812, 12.644], [8.038, 7.598, 5.141], [1.598, 0.23, 5.391], [6.657, 4.666, 8.737], [1.607, 3.85, 6.148], [4.051, 5.562, 8.66], [10.165, 6.702, 6.506], [6.602, 9.758, 5.62], [6.982, 1.082, 10.759], [1.216, 6.734, 6.067], [2.535, 1.239, 12.956], [4.167, 8.757, 13.015], [5.119, 9.741, 9.523], [2.69, 1.112, 6.223], [5.075, 7.789, 13.996], [2.784, 7.041, 11.698], [9.214, 10.155, 12.289], [4.567, 8.501, 10.393], [1.818, 0.611, 11.666], [8.066, 5.465, 8.658], [4.169, 3.037, 9.168], [8.371, 0.868, 11.571], [8.619, 6.443, 6.105], [5.19, 9.317, 7.991], [2.451, 5.576, 8.415], [8.099, 9.102, 5.77], [5.574, 3.915, 21.042], [4.105, 7.415, 22.429], [2.809, 2.168, 22.804], [1.848, 7.423, 17.151], [5.251, 9.165, 22.855], [9.867, 4.26, 17.928], [9.788, 7.043, 17.858], [8.104, 3.916, 20.852], [4.187, 5.742, 18.54], [6.691, 5.665, 21.333], [1.44, 2.168, 21.329], [1.727, 2.184, 19.191], [1.799, 3.828, 17.123], [1.734, 9.112, 19.234], [1.442, 9.167, 21.327], [7.954, 3.899, 14.868], [0.003, 2.165, 22.856], [2.783, 0.429, 18.71], [5.322, 6.371, 13.241], [2.81, 9.17, 22.802], [2.808, 5.671, 22.803], [4.105, 0.415, 22.432], [0.277, 2.353, 17.419], [4.159, 1.837, 18.343], [3.288, 3.842, 18.481], [6.787, 0.332, 17.088], [4.449, 3.778, 16.779], [9.671, 4.038, 13.683], [5.634, 2.153, 16.758], [2.855, 7.417, 20.845], [1.256, 0.42, 17.311], [5.25, 5.664, 22.855], [4.666, 0.568, 15.661], [8.059, 5.668, 22.808], [6.789, 2.196, 19.208], [8.092, 3.782, 18.712], [0.324, 3.917, 21.043], [7.27, 5.674, 19.062], [0.326, 7.417, 21.042], [0.003, 9.167, 22.855], [9.356, 7.416, 22.435], [9.857, 6.779, 13.56], [9.273, 1.882, 18.634], [3.111, 7.369, 18.736], [4.069, 9.165, 18.003], [0.378, 8.948, 17.501], [4.104, 3.914, 22.433], [8.105, 0.416, 20.85], [10.288, 8.772, 15.714], [8.061, 2.168, 22.81], [8.106, 7.415, 20.85], [0.679, 5.658, 17.292], [1.681, 5.694, 19.117], [6.692, 2.167, 21.335], [6.821, 9.174, 19.311], [7.857, 5.726, 15.396], [6.952, 7.962, 16.974], [2.854, 0.417, 20.846], [5.577, 0.417, 21.043], [9.357, 0.415, 22.433], [0.326, 0.416, 21.039], [1.44, 5.668, 21.329], [5.41, 9.285, 16.429], [5.251, 2.166, 22.859], [6.693, 9.166, 21.332], [7.854, 0.407, 18.791], [5.579, 7.416, 21.042], [9.355, 3.916, 22.436], [8.06, 9.169, 22.808], [7.984, 7.589, 18.634], [2.852, 3.917, 20.848], [0.002, 5.667, 22.857], [9.22, 9.448, 18.478], [3.14, 4.64, 15.068], [4.293, 7.727, 15.431], [8.494, 7.868, 14.788], [8.655, 3.574, 11.598], [0.926, 5.492, 15.19], [7.236, 3.526, 16.944], [0.409, 1.757, 13.999], [1.702, 7.888, 14.726], [4.702, 1.712, 13.521], [6.457, 2.369, 14.868], [8.173, 0.769, 15.341], [9.692, 2.38, 15.796], [5.924, 5.69, 16.896]]}, "structure_after_r2SCAN": {"cell_angstrom": [10.5, 10.5, 28.0], "elements": "O O O O O O O O O Si O O Si Si O Si Si Si O O O O O O O Si O O O O O Si O O O O O O O O O O Si Si Si O Si O O O Si O O O Si Si O O Si Si Si O Si O Si Si O O Si O Si Si O Hf O O O O O O O Hf Hf O O O Hf Hf O Hf O O O Hf Hf O Hf O O O Hf O O O O O O Hf O O O O Hf O O Hf O Hf Hf O O O O Hf O Hf O O O O O Hf O Hf Hf O Hf Hf O Hf O Hf O O O Na O Dy Na O O Na Na Dy O Na O Na", "tags": "10010001001010111010110111011000110111100011001000000010111011111011000022212112122111212112221111111212121121222111112212211211122222122122212211111111111111", "positions_angstrom": [[2.01, 1.646, 10.346], [7.977, 2.748, 6.768], [0.426, 9.484, 7.35], [2.371, 9.634, 11.233], [2.584, 2.646, 5.64], [4.185, 0.449, 6.101], [9.515, 9.741, 5.163], [1.688, 5.481, 9.815], [2.039, 4.202, 7.667], [7.746, 1.691, 7.963], [8.688, 8.657, 11.698], [6.371, 1.012, 7.506], [3.134, 1.698, 9.158], [0.568, 9.525, 5.724], [6.961, 4.312, 12.959], [5.054, 4.464, 9.372], [1.445, 6.221, 11.217], [9.56, 9.828, 8.138], [6.585, 10.15, 10.057], [1.297, 8.131, 5.226], [8.542, 6.424, 9.936], [4.149, 0.514, 9.56], [8.597, 4.931, 5.526], [9.65, 9.058, 9.519], [7.458, 2.113, 9.534], [-0.001, 5.325, 13.61], [0.085, 3.268, 6.138], [6.346, 8.685, 14.315], [5.247, 4.774, 10.948], [8.351, 9.051, 7.382], [9.152, 0.88, 7.968], [5.559, 10.349, 6.759], [4.348, 3.864, 13.292], [0.303, 7.292, 10.921], [2.138, 6.81, 7.402], [8.999, 9.997, 13.798], [0.21, 0.277, 11.907], [5.812, 1.614, 11.69], [1.126, 5.166, 12.391], [9.245, 4.48, 8.11], [2.243, 1.184, 7.793], [7.773, 6.522, 7.477], [9.349, 7.787, 10.494], [3.442, 8.49, 11.535], [9.147, 3.828, 6.602], [1.614, 5.299, 5.344], [5.463, 4.796, 12.594], [8.038, 7.598, 5.141], [1.598, 0.23, 5.391], [6.657, 4.666, 8.737], [1.607, 3.85, 6.148], [4.051, 5.562, 8.66], [10.165, 6.702, 6.506], [6.602, 9.758, 5.62], [6.96, 1.072, 10.751], [1.216, 6.734, 6.067], [2.476, 1.23, 12.929], [4.113, 8.758, 12.979], [5.116, 9.741, 9.519], [2.69, 1.112, 6.223], [5.064, 7.778, 13.903], [2.761, 7.038, 11.665], [9.209, 10.146, 12.252], [4.557, 8.499, 10.377], [1.796, 0.605, 11.621], [8.066, 5.465, 8.658], [4.177, 3.03, 9.122], [8.326, 0.864, 11.596], [8.619, 6.443, 6.105], [5.19, 9.317, 7.991], [2.451, 5.576, 8.415], [8.099, 9.102, 5.77], [5.548, 3.854, 20.847], [4.078, 7.354, 22.234], [2.782, 2.107, 22.61], [1.855, 7.34, 16.975], [5.224, 9.104, 22.66], [9.848, 4.205, 17.77], [9.8, 6.995, 17.759], [8.077, 3.855, 20.657], [4.165, 5.687, 18.38], [6.664, 5.604, 21.138], [1.413, 2.107, 21.135], [1.677, 2.13, 19.0], [1.764, 3.771, 16.918], [1.697, 9.053, 19.038], [1.415, 9.106, 21.132], [7.941, 3.834, 14.765], [-0.024, 2.104, 22.661], [2.751, 0.366, 18.515], [5.307, 6.369, 13.14], [2.783, 9.109, 22.607], [2.781, 5.61, 22.608], [4.078, 0.354, 22.237], [0.247, 2.3, 17.242], [4.113, 1.8, 18.225], [3.225, 3.796, 18.317], [6.777, 0.28, 16.915], [4.414, 3.726, 16.644], [9.638, 3.942, 13.521], [5.613, 2.121, 16.693], [2.828, 7.356, 20.65], [1.228, 0.364, 17.108], [5.222, 5.603, 22.66], [4.609, 0.537, 15.588], [8.032, 5.607, 22.614], [6.748, 2.137, 18.99], [8.078, 3.735, 18.538], [0.298, 3.856, 20.848], [7.249, 5.621, 18.884], [0.299, 7.356, 20.847], [-0.024, 9.106, 22.66], [9.328, 7.355, 22.24], [9.681, 6.649, 13.307], [9.253, 1.838, 18.47], [3.098, 7.308, 18.557], [4.046, 9.131, 17.866], [0.377, 8.88, 17.29], [4.077, 3.853, 22.238], [8.078, 0.356, 20.655], [10.357, 8.553, 15.508], [8.034, 2.108, 22.615], [8.079, 7.354, 20.656], [0.634, 5.61, 17.124], [1.672, 5.612, 18.935], [6.665, 2.106, 21.14], [6.808, 9.12, 19.119], [7.925, 5.658, 15.306], [6.958, 7.91, 16.791], [2.827, 0.356, 20.651], [5.55, 0.356, 20.848], [9.33, 0.354, 22.238], [0.299, 0.356, 20.844], [1.413, 5.607, 21.134], [5.404, 9.265, 16.308], [5.224, 2.105, 22.664], [6.666, 9.105, 21.137], [7.858, 0.346, 18.603], [5.552, 7.355, 20.847], [9.328, 3.855, 22.241], [8.033, 9.108, 22.613], [7.968, 7.531, 18.444], [2.825, 3.856, 20.653], [-0.025, 5.606, 22.662], [9.19, 9.406, 18.204], [3.027, 4.539, 14.959], [4.302, 7.673, 15.342], [8.483, 7.809, 14.635], [8.511, 3.609, 11.482], [0.82, 5.479, 15.033], [7.197, 3.502, 16.796], [0.345, 1.868, 13.814], [1.821, 7.772, 14.618], [4.649, 1.704, 13.479], [6.408, 2.323, 14.772], [8.076, 0.764, 15.167], [9.612, 2.356, 15.652], [5.887, 5.647, 16.718]]}, "notes_on_the_results": {"known_limit": "Where our DFT code holds a lanthanide's 4f shell in the core, it uses pslibrary's PAW files with an added f projector. That projector was set by agreement with VASP, so a repeat in VASP isn't wholly independent. "}, "run_times": ["melt and quench of 2 cells with the learned potential PET-MAD, 64 runs (158 atoms): 2,603 to 5,170 s each on 4 vCPUs (AMD EPYC, Intel Xeon).", "r²SCAN relaxation in our DFT code, 127 runs (158 atoms): 119 to 779 s each on 16 vCPUs (AMD EPYC, Intel Xeon).", "HSE06 single point in our DFT code, 4 runs (158 atoms): 431 to 1,361 s each on 16 vCPUs (AMD EPYC, Intel Xeon)."]}